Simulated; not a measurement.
{"formula": "Nb3Mo2Ru", "space_group": "P4/mmm", "property": "optical response and colour of a metal", "method": {"name": "r²SCAN", "program": "dft", "known_error": "In our tests on 21 metals, its reflectance near 633 nm missed the measured one by 4 percentage points in the median, but by 19 to 28 in copper, TiN and AuAl₂, and in an earlier test by 38 in VN."}, "notes": ["The spectrum is that of independent particles, without local fields or spin–orbit coupling. The free electrons' damping isn't calculated, but taken as 0.1 eV. The transitions between bands are smeared by 0.1 eV, and their lifetimes, which would smooth peaks and dips, are left out.", "A reflectance is a flat surface's at normal incidence, and the colour is that of its mirror reflection in daylight. They and ε are means over polarisations. The film is free-standing and has that mean ε, and the sunlight is AM1.5G. The sphere is far smaller than the wavelength, and a value for a range is a mean over photon energy.", "The lowest plasmon is taken as the first energy at which ε₁ rises through zero with an ε₂ under 2, or under 5 if that zero is sharp. The strongest peak of energy loss can lie far higher. Over 8 eV ε₁ often grazes zero, so the plasmon can be many eV wide, and another zero could have counted. Its energy hasn't been tested against measurement."], "caution": "The crystal's structure or ground state is in some doubt; see the notes after the results.", "values": {"unscreened_plasma_energy_of_free_electrons_eV": 5.66, "least_unscreened_plasma_energy_over_polarisations_eV": 4.86, "polarisation_of_plasmon_and_onset": "across c", "lowest_plasmon_eV": 11.29, "interband_onset_eV": null, "reflectance_percent": {"450 nm": 57, "550 nm": 64, "633 nm": 65, "650 nm": 66}, "permittivity_at_633_nm": {"ε1": -5.7, "ε2": 36}, "interband_ε2": {"0.5 eV": 46, "0.75 eV": 49, "1 eV": 47, "1.25 eV": 43, "1.5 eV": 55, "2 eV": 35, "3 eV": 21, "5 eV": 20}, "plasmonic_quality_−ε1/ε2_at_633_nm": 0.16, "colour_CIELAB": {"L*": 84, "a*": -2, "b*": 6, "C*": 6}, "sunlight_absorbed_by_an_opaque_piece_percent": 34, "daylight_through_a_10_nm_film_percent": 13, "width_of_hyperbolic_range_eV": 0.0, "absorption_of_a_small_sphere_in_water_um2_per_um3": {"400 to 700 nm": 10, "700 to 1350 nm": 2.9}, "mean_interband_ε2_from_800_to_2500_nm": 48}, "structure": {"cell": {"a": 3.199, "c": 9.619}, "sites": [["Nb", "1a", 0, 0, 0], ["Nb", "2g", 0, 0, 0.3327], ["Mo", "2h", 0.5, 0.5, 0.1696], ["Ru", "1d", 0.5, 0.5, 0.5]], "relaxed_in": "r²SCAN", "starting_structure": "a guess, made by putting other elements into a known structure and scaling its cell"}, "ground_state": {"method": "r²SCAN", "program": "dft", "energy_above_hull_meV_per_atom": 23, "magnetic_order": "none"}, "notes_on_the_results": {"notes": ["The free electrons' plasma energy is 5.66 eV (6.0 across c and 4.9 along c). The plasmon is given for light polarised across c, where the crystal conducts best. That polarisation's ε₁ first rises through zero at 1.17 eV, but with an ε₂ of 44 that is too damped to count as a plasmon. The lowest zero that is sharp, or has little loss, is the plasmon at 11.29 eV.", "Up to 8 eV, the mean ε₂ of the transitions between bands has a local peak of 59 at 1.4 eV. For light polarised across c, the ε₂ of the transitions between bands is already over 1 at 0.3 eV, the lowest energy that is looked at, so no onset is given. A clear window, in which it stays under 1 just above the plasmon, is looked for only where the plasmon lies under 5 eV.", "The absorption of a small sphere of it in water has no strong, clear peak between 0.5 and 5 eV, but rises to 25 μm² per μm³ by 5 eV. The sphere's plasmon needs ε₁ near −3.5 and a small ε₂.", "From 2.84 eV to 3.29 eV, ε₁ is negative for one polarisation and positive for another, and that is the widest of several such stretches. But to count as hyperbolic it has to be larger in size than ε₂ in both, and no such range is 0.05 eV wide. Within that stretch it comes nearest at 3.00 eV, where ε is −1.5 + 22i across c and 2.8 + 20i along c.", "The remaining notes are on the crystal's structure and ground state.", "Another structure of this formula, one from Alexandria in space group Cmmm, lies 20 meV per atom below the crystal."]}, "run_times": {"this_property": ["r²SCAN single point with independent-particle optics (6 atoms, 588 k-points, 147-point k-mesh for the optics, 103 bands, k·p interpolation between the k-points): 84 s on 4 vCPUs (Intel Xeon)."]}}